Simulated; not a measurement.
{"material": "amorphous SiO₂/largely crystalline HfO₂ with an oxide layer of 50% Dy and 50% Ta", "family": "dipole layers between amorphous silica and largely crystalline hafnia", "design": {"dopant": "Ta", "codopant": "Dy", "share": 50}, "added_cations_1e14_per_cm2": {"Dy": 3.63, "Ta": 3.63}, "method": "Learned potentials made this structure. NEP89 quenched the two films, and PET-MAD relaxed them, and then, with every mass set to 25 u, melted the middle of the stack at 5000 K, held it at 3200 K for 4.5 ps, cooled it to 1400 K in 9 ps and then to 100 K, and relaxed it. r²SCAN in our DFT code at 500 eV (PAW, Γ point, dipole correction) then relaxed it for up to 12 steps, towards 0.12 eV/Å. Atoms tagged 0 stayed where the potentials put them, and those tagged 2 moved as one body. The undoped stacks' and crystalline oxides' values were calculated beforehand in our DFT code, with the same PAW files. A threshold shift is the vacuum step of a blank, which is the same stack with a layer of HfO₂, less this stack's. The learned potential is poor for open 4f shells, so it melted Y in place of Dy, and only the DFT relaxation tells the two apart. There Dy is trivalent, with its 4f electrons held in the core, so their levels are left out of the gap.", "check_against_measurements": "This method missed its check: for six elements, differences between mean shifts were 0.32 V off, where 0.25 was allowed and predicting no change gives 0.44. That supports a large change's direction, and not its size. The other quantities are unchecked. Measured with Dy alone, in other stacks: about −0.25 V from a 1 nm cap, of which an unknown share reached the interface (Van Elshocht et al., Journal of Vacuum Science and Technology B 27, 209, 2009).", "limits": "There is no silicon channel, gate metal or fixed charge, and the layer was put at the interface by hand. The potentials have no explicit long-range electrostatics. PET-MAD's energies favour large dipoles more than r²SCAN's do, so it probably exaggerates differences between layers. The slab's free faces can set its gap. The melt's height is fixed by an assumed volume for each oxide, which the added thickness mostly repeats.", "note": "This is one small glass. Its step scatters from glass to glass by 0.6 to 1.2 V, depending on the layer, so only the mean of many is a prediction. A state's shares are as our DFT code divides it among the atoms, and another division would give other shares.", "caution": "Some of these results are doubtful; see the notes after them.", "zero_of_the_shifts": "The blank only adds HfO₂ to HfO₂, which should shift nothing, yet its vacuum step lies 0.26 ± 0.05 V from that of the stack with no layer, for an unknown cause. So the zero of these shifts is unsure by about that much, and those from the blank were mostly more negative than the measured ones. This layer's mean shift is negative from the blank and positive from the stack with no layer, so the calculation doesn't show which way it moves a threshold.", "threshold_shift_of_all_cells_V": {"mean": -0.116, "standard_error": 0.074, "cells": 128, "mean_from_the_stack_with_no_layer": 0.149}, "r2SCAN": {"vacuum_step_hafnia_less_silica_eV": -2.299, "slab_gap_eV": 3.31, "highest_filled_state_shares": {"O": 0.96, "Si": 0.03, "Hf": 0.0, "Ta": 0.0, "Dy": 0.01}, "lowest_empty_state_shares": {"O": 0.38, "Si": 0.0, "Hf": 0.13, "Ta": 0.47, "Dy": 0.01}, "threshold_shift_V": 0.96, "largest_force_left_eV_per_angstrom": 0.544, "dopants": {"Dy": {"effective_coordination_number": 5.49, "oxygen_bond_angstrom": 2.273, "share_of_its_oxygens_on_Si": 0.5, "share_of_its_oxygens_on_Hf": 0.5}, "Ta": {"effective_coordination_number": 5.25, "oxygen_bond_angstrom": 1.958, "share_of_its_oxygens_on_Si": 0.26, "share_of_its_oxygens_on_Hf": 0.53}}, "Si_O_Si_bridges": 40, "oxygens_on_one_Si": 16, "O_O_bonds": 0}, "structure_from_the_learned_potentials": {"cell_angstrom": [10.5, 10.5, 30.0], "elements": "O Si O O O O Si O O O Si O O O Si O O Si O Si O Si O O O Si O Si Si O Si Si O O O O Si O O O O O Si O O O O O Si Si Si Si O O O O O O O O Si O O Si Si Si O O Si O Si O Hf O O O Hf Hf Hf O O O Hf Hf O O O Hf Hf O O Hf O O O O Hf O O Hf Hf Hf O O O O O O Hf O Hf O O O O O Hf O Hf Hf O Hf O Hf O O O O O O Hf O Hf O O O O O Hf Hf O O O O Ta Ta O Dy Ta O Dy O O O O O Dy O Ta O O O O O O O O Dy", "tags": "101011110110010110111010100010111101110000100001001010100100000101101100222222211122122112121111122112221122211121212121212121212211221212111211111111111111111111111111", "positions_angstrom": [[5.44, 10.159, 16.27], [9.276, 6.598, 9.015], [3.406, 0.359, 11.523], [2.996, 5.014, 5.298], [7.103, 3.096, 10.787], [7.551, 0.183, 14.305], [0.07, 0.543, 16.738], [1.473, 10.329, 12.903], [1.563, 6.036, 7.029], [8.682, 6.435, 10.525], [0.395, 0.909, 12.234], [9.256, 2.443, 7.582], [2.486, 1.594, 9.022], [5.051, 7.695, 15.491], [8.118, 1.306, 7.472], [9.556, 0.097, 12.39], [3.552, 5.922, 11.989], [5.619, 5.34, 8.569], [0.196, 7.914, 15.266], [3.612, 0.694, 9.963], [8.099, 2.449, 13.084], [3.418, 9.474, 7.552], [5.022, 1.49, 10.075], [8.483, 7.932, 8.497], [3.979, 9.563, 13.882], [4.455, 5.193, 6.001], [5.246, 6.572, 5.638], [1.819, 4.564, 6.365], [4.398, 9.21, 15.421], [4.248, 5.209, 7.659], [3.08, 0.148, 13.077], [0.614, 3.194, 10.459], [9.087, 10.446, 16.348], [9.631, 3.545, 11.024], [0.328, 7.123, 8.961], [6.349, 6.715, 11.918], [7.083, 1.133, 13.032], [1.761, 4.097, 11.152], [0.644, 3.569, 8.87], [4.739, 2.2, 7.715], [10.146, 8.079, 6.587], [4.772, 8.794, 6.976], [7.965, 6.502, 12.001], [6.522, 4.073, 8.05], [7.016, 1.912, 6.438], [3.622, 9.763, 9.155], [6.17, 6.789, 8.097], [7.076, 0.574, 11.485], [5.922, 2.996, 6.959], [5.887, 7.631, 6.723], [6.616, 1.601, 10.3], [8.675, 8.676, 7.071], [2.68, 3.947, 13.606], [8.685, 10.321, 7.12], [0.748, 1.578, 10.801], [0.257, 4.085, 6.262], [2.465, 3.141, 6.887], [8.689, 7.442, 13.129], [2.119, 8.528, 7.405], [7.323, 1.287, 8.886], [10.026, 3.853, 7.716], [3.101, 0.407, 6.819], [5.366, 3.873, 5.699], [5.148, 5.567, 11.726], [0.922, 7.451, 7.468], [8.253, 3.512, 11.867], [0.667, 4.086, 15.506], [9.201, 5.213, 8.116], [2.231, 5.027, 12.424], [5.278, 5.247, 10.123], [3.167, 1.871, 7.567], [7.318, 8.254, 6.233], [9.647, 2.411, 23.172], [8.292, 9.414, 24.633], [3.041, 5.91, 24.643], [8.291, 5.91, 24.634], [9.659, 5.909, 23.166], [6.99, 4.158, 24.272], [9.659, 9.412, 23.164], [6.212, 2.623, 15.941], [4.071, 0.837, 19.011], [8.459, 2.408, 16.919], [1.745, 7.66, 24.273], [6.996, 7.661, 24.264], [1.604, 5.886, 20.63], [8.233, 0.674, 22.682], [5.842, 2.413, 24.701], [7.219, 0.851, 16.365], [0.007, 9.29, 19.438], [2.983, 4.153, 22.692], [1.645, 2.303, 20.471], [1.737, 0.662, 24.28], [9.294, 7.631, 19.128], [1.6, 9.66, 20.522], [6.87, 5.936, 20.55], [4.113, 9.356, 20.946], [2.917, 0.668, 20.635], [0.589, 2.411, 24.702], [5.512, 4.158, 22.888], [5.351, 2.45, 19.302], [2.911, 4.223, 20.517], [4.407, 5.911, 23.17], [0.263, 4.158, 22.89], [5.851, 5.916, 24.692], [6.719, 0.862, 18.482], [9.317, 2.423, 21.027], [2.996, 7.663, 22.688], [5.511, 0.665, 22.888], [4.395, 2.412, 23.179], [0.567, 1.828, 17.579], [0.014, 2.527, 19.338], [4.045, 5.913, 21.054], [5.852, 9.409, 24.694], [8.403, 5.127, 15.938], [5.522, 7.662, 22.876], [9.541, 0.624, 19.23], [6.99, 0.664, 24.271], [6.801, 2.365, 20.744], [4.406, 9.412, 23.172], [7.901, 7.582, 20.63], [3.033, 2.414, 24.661], [1.478, 7.877, 16.778], [8.234, 4.152, 22.684], [7.906, 4.234, 20.555], [0.6, 5.914, 24.697], [0.482, 6.002, 17.184], [3.041, 9.414, 24.644], [4.164, 2.451, 21.062], [0.263, 0.665, 22.889], [2.982, 0.674, 22.693], [2.959, 7.561, 20.472], [5.682, 5.117, 16.634], [1.738, 4.158, 24.279], [8.284, 2.413, 24.652], [6.43, 7.7, 17.896], [0.274, 7.661, 22.879], [9.384, 5.913, 21.048], [8.247, 7.663, 22.679], [7.98, 0.662, 20.544], [0.09, 5.968, 19.305], [9.33, 9.399, 21.1], [0.599, 9.408, 24.695], [3.031, 9.002, 16.274], [0.693, 9.71, 17.5], [1.925, 4.584, 16.936], [7.365, 3.935, 16.84], [1.006, 5.827, 13.062], [9.921, 5.918, 14.484], [5.048, 6.769, 17.136], [0.471, 2.293, 13.17], [4.742, 3.18, 14.288], [0.76, 0.882, 15.313], [9.411, 4.25, 19.115], [1.449, 4.191, 18.752], [6.859, 3.862, 18.712], [2.93, 3.188, 16.132], [9.388, 9.388, 14.096], [8.268, 4.986, 12.617], [1.57, 2.558, 14.648], [5.484, 4.405, 12.758], [4.029, 7.574, 18.734], [3.099, 1.482, 14.032], [4.07, 3.946, 18.94], [1.362, 7.698, 18.925], [6.91, 9.379, 20.375], [2.978, 6.138, 16.703], [5.581, 1.532, 13.351], [5.357, 9.5, 18.823]]}, "structure_after_r2SCAN": {"cell_angstrom": [10.5, 10.5, 30.0], "elements": "O Si O O O O Si O O O Si O O O Si O O Si O Si O Si O O O Si O Si Si O Si Si O O O O Si O O O O O Si O O O O O Si Si Si Si O O O O O O O O Si O O Si Si Si O O Si O Si O Hf O O O Hf Hf Hf O O O Hf Hf O O O Hf Hf O O Hf O O O O Hf O O Hf Hf Hf O O O O O O Hf O Hf O O O O O Hf O Hf Hf O Hf O Hf O O O O O O Hf O Hf O O O O O Hf Hf O O O O Ta Ta O Dy Ta O Dy O O O O O Dy O Ta O O O O O O O O Dy", "tags": "101011110110010110111010100010111101110000100001001010100100000101101100222222211122122112121111122112221122211121212121212121212211221212111211111111111111111111111111", "positions_angstrom": [[5.24, 9.828, 16.022], [9.276, 6.598, 9.015], [3.33, 0.46, 11.482], [2.996, 5.014, 5.298], [7.05, 3.052, 10.784], [7.425, 0.004, 14.167], [-0.151, 0.179, 16.467], [1.392, 10.013, 12.613], [1.563, 6.036, 7.029], [8.624, 6.378, 10.502], [0.31, 0.614, 11.969], [9.256, 2.443, 7.582], [2.486, 1.594, 9.022], [4.897, 7.389, 15.289], [8.118, 1.306, 7.472], [9.458, -0.162, 12.165], [3.452, 5.698, 12.002], [5.619, 5.34, 8.569], [0.082, 7.727, 15.095], [3.596, 0.705, 9.927], [8.044, 2.296, 13.047], [3.418, 9.474, 7.552], [4.992, 1.502, 10.047], [8.483, 7.932, 8.497], [3.887, 9.233, 13.586], [4.455, 5.193, 6.001], [5.246, 6.572, 5.638], [1.819, 4.564, 6.365], [4.22, 8.896, 15.137], [4.248, 5.209, 7.659], [2.956, -0.102, 12.928], [0.557, 3.01, 10.389], [8.816, 10.118, 16.23], [9.602, 3.393, 11.005], [0.328, 7.123, 8.961], [6.268, 6.563, 11.937], [6.973, 1.028, 12.953], [1.744, 3.827, 11.115], [0.644, 3.569, 8.87], [4.739, 2.2, 7.715], [10.146, 8.079, 6.587], [4.772, 8.794, 6.976], [7.886, 6.361, 11.964], [6.522, 4.073, 8.05], [7.016, 1.912, 6.438], [3.622, 9.763, 9.155], [6.17, 6.789, 8.097], [6.996, 0.499, 11.411], [5.922, 2.996, 6.959], [5.887, 7.631, 6.723], [6.574, 1.574, 10.263], [8.675, 8.676, 7.071], [2.544, 3.611, 13.524], [8.685, 10.321, 7.12], [0.582, 1.356, 10.555], [0.257, 4.085, 6.262], [2.465, 3.141, 6.887], [8.606, 7.273, 13.106], [2.119, 8.528, 7.405], [7.323, 1.287, 8.886], [10.026, 3.853, 7.716], [3.101, 0.407, 6.819], [5.366, 3.873, 5.699], [5.066, 5.414, 11.719], [0.922, 7.451, 7.468], [8.23, 3.38, 11.844], [0.463, 3.631, 15.398], [9.201, 5.213, 8.116], [2.145, 4.763, 12.387], [5.225, 5.19, 10.107], [3.167, 1.871, 7.567], [7.318, 8.254, 6.233], [8.791, 2.118, 22.685], [7.436, 9.122, 24.146], [2.185, 5.618, 24.156], [7.436, 5.617, 24.147], [8.804, 5.617, 22.679], [6.134, 3.865, 23.785], [8.803, 9.119, 22.677], [6.121, 2.336, 15.789], [3.31, 0.563, 18.57], [8.171, 2.089, 17.007], [0.889, 7.367, 23.786], [6.141, 7.368, 23.777], [0.748, 5.586, 20.282], [7.377, 0.382, 22.195], [4.986, 2.12, 24.214], [6.95, 0.548, 16.179], [-0.743, 8.989, 19.017], [2.127, 3.86, 22.204], [0.76, 1.984, 20.04], [0.881, 0.37, 23.793], [8.564, 7.346, 18.604], [0.772, 9.369, 20.193], [6.038, 5.66, 20.245], [3.3, 9.06, 20.458], [2.033, 0.411, 20.144], [-0.267, 2.118, 24.215], [4.656, 3.866, 22.401], [4.558, 2.173, 18.884], [1.935, 3.893, 20.106], [3.551, 5.618, 22.683], [-0.592, 3.865, 22.402], [4.996, 5.623, 24.205], [6.058, 0.618, 18.217], [8.476, 2.243, 20.473], [2.14, 7.37, 22.201], [4.655, 0.372, 22.401], [3.539, 2.119, 22.692], [0.264, 1.469, 17.317], [-0.896, 2.277, 18.733], [3.207, 5.567, 20.559], [4.997, 9.116, 24.207], [8.163, 4.821, 15.772], [4.666, 7.37, 22.389], [8.851, 0.303, 18.853], [6.134, 0.371, 23.784], [5.93, 2.066, 20.37], [3.551, 9.12, 22.685], [7.056, 7.307, 20.039], [2.177, 2.121, 24.174], [1.307, 7.584, 16.612], [7.378, 3.859, 22.197], [7.041, 3.985, 20.137], [-0.256, 5.622, 24.21], [0.272, 5.719, 16.791], [2.185, 9.121, 24.157], [3.311, 2.222, 20.559], [-0.593, 0.372, 22.402], [2.126, 0.382, 22.206], [2.201, 7.259, 20.052], [5.44, 4.847, 16.159], [0.883, 3.865, 23.792], [7.428, 2.12, 24.164], [5.818, 7.213, 18.022], [-0.582, 7.369, 22.392], [8.567, 5.591, 20.531], [7.391, 7.37, 22.192], [7.174, 0.386, 20.055], [-0.648, 5.699, 18.832], [8.494, 9.048, 20.61], [-0.257, 9.115, 24.208], [2.862, 8.733, 15.994], [0.485, 9.415, 17.285], [1.708, 4.172, 16.849], [7.134, 3.722, 16.76], [0.912, 5.535, 13.046], [9.816, 5.702, 14.449], [4.62, 6.368, 16.839], [0.451, 1.972, 12.933], [4.604, 3.02, 14.237], [0.425, 0.473, 14.993], [8.404, 4.131, 18.458], [0.496, 3.896, 18.453], [5.926, 3.62, 18.377], [2.736, 2.813, 15.991], [9.3, 9.208, 13.927], [8.231, 4.852, 12.577], [1.416, 2.191, 14.493], [5.403, 4.247, 12.744], [3.244, 7.314, 18.258], [2.96, 1.075, 14.073], [3.016, 3.681, 18.362], [0.634, 7.381, 18.639], [6.076, 9.134, 19.996], [2.732, 5.722, 16.339], [5.469, 1.393, 13.292], [4.566, 9.24, 18.429]]}, "notes_on_the_results": {"known_limit": "Where our DFT code holds a lanthanide's 4f shell in the core, it uses pslibrary's PAW files with an added f projector. That projector was set by agreement with VASP, so a repeat in VASP isn't wholly independent. "}, "run_times": ["melt and quench of 2 cells with the learned potential PET-MAD, 64 runs (168 atoms): 2,017 to 6,355 s each on 4 vCPUs (AMD EPYC, Intel Xeon).", "r²SCAN relaxation in our DFT code, 128 runs (168 atoms): 111 to 1,017 s each on 16 vCPUs (AMD EPYC, Intel Xeon).", "HSE06 single point in our DFT code, 4 runs (168 atoms): 610 to 1,222 s each on 16 vCPUs (AMD EPYC, Intel Xeon)."]}